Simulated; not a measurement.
{"formula": "Zr3Ni3PdAs4", "space_group": "Pm", "property": "electric field gradients and quadrupole couplings", "method": {"name": "r²SCAN", "program": "our DFT code", "known_error": "In our tests on 74 crystals, 83 quadrupole couplings of various elements lay typically 10% from the measured ones, and within 25% four times in five, though small ones can be far off."}, "notes": ["The gradients are for atoms at rest. Vzz is the tensor's principal value of largest size. A coupling is the size of eQVzz/h, for the isotope's tabulated quadrupole moment Q (Stone, IAEA, INDC(NDS)-0833, 2021). A site's number counts its element's sites in the structure's order."], "caution": "Some of these results are doubtful; see the notes after them.", "values": {"sites": {"Zr1": {"Vzz_1e21_V_per_m2": -2.53, "asymmetry": 0.81, "isotope": "91Zr", "quadrupole_coupling_size_MHz": 10.8, "highest_NQR_line_MHz": 2.93}, "Zr2": {"Vzz_1e21_V_per_m2": -2.96, "asymmetry": 0.09, "isotope": "91Zr", "quadrupole_coupling_size_MHz": 12.6, "highest_NQR_line_MHz": 3.77}, "Zr3": {"Vzz_1e21_V_per_m2": 6.02, "asymmetry": 0.84, "isotope": "91Zr", "quadrupole_coupling_size_MHz": 25.6, "highest_NQR_line_MHz": 6.95}, "Ni1": {"Vzz_1e21_V_per_m2": -1.98, "asymmetry": 0.06, "isotope": "61Ni", "quadrupole_coupling_size_MHz": 7.76, "highest_NQR_line_MHz": 3.88}, "Ni2": {"Vzz_1e21_V_per_m2": 2.07, "asymmetry": 0.33, "isotope": "61Ni", "quadrupole_coupling_size_MHz": 8.1, "highest_NQR_line_MHz": 4.12}, "Ni3": {"Vzz_1e21_V_per_m2": 3.66, "asymmetry": 0.04, "isotope": "61Ni", "quadrupole_coupling_size_MHz": 14.3, "highest_NQR_line_MHz": 7.18}, "Pd": {"Vzz_1e21_V_per_m2": null}, "As1": {"Vzz_1e21_V_per_m2": -2.62, "asymmetry": 0.78, "Vzz_axis": "along b", "isotope": "75As", "quadrupole_coupling_size_MHz": 19.7, "highest_NQR_line_MHz": 10.8}, "As2": {"Vzz_1e21_V_per_m2": -13.3, "asymmetry": 0.8, "Vzz_axis": "towards a neighbouring Zr", "isotope": "75As", "quadrupole_coupling_size_MHz": 99.7, "highest_NQR_line_MHz": 54.9}, "As3": {"Vzz_1e21_V_per_m2": 11.3, "asymmetry": 0.12, "Vzz_axis": "towards a neighbouring Ni", "isotope": "75As", "quadrupole_coupling_size_MHz": 84.8, "highest_NQR_line_MHz": 42.5}, "As4": {"Vzz_1e21_V_per_m2": 7.54, "asymmetry": 0.16, "Vzz_axis": "at 14° to its shortest bond (to Ni)", "isotope": "75As", "quadrupole_coupling_size_MHz": 56.7, "highest_NQR_line_MHz": 28.5}}}, "structure": {"cell": {"a": 6.557, "b": 3.839, "c": 7.324, "beta": 90.05}, "sites": [["Zr", "1a", 0, 0, 0], ["Zr", "1a", 0.4876, 0, 0.8721], ["Zr", "1b", 0.5438, 0.5, 0.4891], ["Ni", "1a", 0.3938, 0, 0.2409], ["Ni", "1b", 0.1793, 0.5, 0.7426], ["Ni", "1b", 0.6421, 0.5, 0.1228], ["Pd", "1a", 0.8773, 0, 0.6106], ["As", "1a", 0.2579, 0, 0.5534], ["As", "1a", 0.7655, 0, 0.2872], ["As", "1b", 0.2753, 0.5, 0.0799], ["As", "1b", 0.7806, 0.5, 0.8163]], "relaxed_in": "r²SCAN", "starting_structure": "a calculated one from the Open Quantum Materials Database"}, "ground_state": {"method": "r²SCAN", "program": "our DFT code", "energy_above_hull_meV_per_atom": 41, "magnetic_order": "none"}, "notes_on_the_results": {"notes": ["In 10²¹ V/m², Vzz comes out as −3.95 (asymmetry 0.67) at Pd. That isn't given as a value, since it's what is left of large parts that cancel, on which our codes have disagreed.", "By Löwdin's projections, As2's p orbital along the axis of Vzz holds 1.36 electrons, and the two across it 1.25 each on average; As3's p orbital along the axis of Vzz holds 1.24 electrons, and the two across it 1.33 each on average; As4's p orbital along the axis of Vzz holds 1.28 electrons, and the two across it 1.31 each on average. These counts move charge from anions to cations, so they compare only between sites with like neighbours, and to about 0.03 electron. In our tests an imbalance of under 0.2 electron followed the gradient poorly.", "The gradient at Ni1, Ni2 and Ni3 is less sure than the known error says. In our repeats of gradients over 0.3 × 10²¹ V/m² that passed our other checks, our DFT code's and VASP's sizes differed by over a quarter at 17 of 48 sites of Ni and 12 of 44 of Ir, against 4% of all others.", "At Zr1, Zr2, Zr3, Ni1, Ni2 and Ni3, a coarser mesh of k-points may change the gradient by up to a quarter, or by 0.04 × 10²¹ V/m² where it is small.", "Where the asymmetry is near 1, Vzz's sign and axis say little."]}, "run_times": {"this_property": ["Our DFT code, r²SCAN single point with electric field gradients, 2 runs (11 atoms): 30 s (480 k-points) and 47 s (1,008 k-points) on 16 vCPUs (AMD EPYC).", "Our DFT code, r²SCAN single point (11 atoms, 480 k-points): 36 s on 16 vCPUs (AMD EPYC).", "Together these used 30 vCPU-minutes."]}}